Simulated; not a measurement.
{"formula": "Rb3Ca2PbBr9", "space_group": "P-3m1", "property": "Bader charges", "method": {"name": "r²SCAN+rVV10, with Bader's analysis of the density", "program": "our DFT code", "known_error": "In our tests on over 100 crystals, our DFT code's and VASP's mean charges of an element differed by 0.01 e in the median, and by about 0.3 e at most, in perchlorates, where our DFT code's match a calculation with all the electrons."}, "notes": ["Sites are numbered by element in the order of the structure's list, and are given only where an element's atoms differ by 0.05 e or more.", "A Bader charge is not an oxidation state: in a salt it's usually smaller, and in an alloy it also counts how the atoms share the space.", "Our own script averages the atoms' charges, and gives any maximum of the density on a bond between two like atoms of a non-metal or metalloid to those atoms.", "The values leave out spin–orbit coupling.", "The remaining notes are on the crystal's structure and ground state.", "Without spin–orbit coupling, the gap in r²SCAN+rVV10 of a halide of Tl or Pb is typically about 10% too narrow.", "With spin–orbit coupling a gap in r²SCAN+rVV10 is usually too narrow, so it needn't be nearer the real one than the gap without."], "structure": {"cell": {"a": 8.078, "c": 9.913}, "sites": [["Rb", "1a", 0, 0, 0], ["Rb", "2d", "1/3", "2/3", 0.3334], ["Ca", "2d", "1/3", "2/3", 0.8405], ["Pb", "1b", 0, 0, 0.5], ["Br", "3e", 0.5, 0, 0], ["Br", "6i", 0.1704, 0.8296, 0.6731]], "relaxed_in": "r²SCAN+rVV10", "starting_structure": "a calculated one from the Alexandria database"}, "values": {"mean_charges_e": {"Rb": 0.9, "Ca": 1.54, "Pb": 1.22, "Br": -0.78}, "charges_of_unlike_sites_e": {"Br1": -0.82, "Br2": -0.76}, "mean_basin_volumes_Å3": {"Rb": 34.7, "Ca": 13.1, "Pb": 23.4, "Br": 44.5}}, "ground_state": {"method": "r²SCAN+rVV10", "program": "our DFT code", "energy_above_hull_meV_per_atom": 63, "magnetic_order": "none"}, "run_times": {"this_property": ["Our DFT code, r²SCAN+rVV10 single point with Bader charges (15 atoms, 100 k-points): 21 s on 16 vCPUs (Intel Xeon)."]}}